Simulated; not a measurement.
{"formula": "Cu6CoSnS8", "space_group": "F-43m", "property": "orbital make-up of the electronic states", "method": {"name": "r²SCAN, with Löwdin's projections of the states", "program": "our DFT code", "known_error": "In our tests on 61 crystals, our DFT code and VASP agreed within 0.05 eV on a centre and 1 point on a share nine times in ten, but another choice of orbitals often changes a share by 10 to 60% of itself, and typically moves a centre by 0.1 eV, or by 0.3 for an early metal's d and 0.7 for a metal's p."}, "notes": ["Our DFT code projects the states on free atoms' orbitals, made orthogonal by Löwdin's method, and our own script averages over energy, so counts and shares are approximate.", "A shell's centre is the mean energy of the middle 80% of its filled states, over all its element's atoms, and its marks are the means around their 10% and 90% points. Its count includes its share of the bonds, so a formally empty shell has one too.", "Energies are from the Fermi level, and states are counted down to −12 eV, or −17 for Sn 5s, Sn 5p and S 3p. A shell may have gaps between its marks, so its centre is a mean and needn't be a level. Weight in a distant band can pull a mark far out, and the centre too.", "Densities of states are of both spins, and are converged to about 5%, except beside narrow peaks and in dips. Those at the Fermi level are averaged over about 0.1 eV, so beside a steep edge they take in its tail.", "The rest of the states lies in shells that aren't named, such as most elements' outer s, or in no orbital, as between the atoms. Most metals' empty p shells aren't projected on, so their neighbours' counts and shares take in part of that weight.", "These states are calculated without spin–orbit coupling, which would split Sn 5p.", "The remaining notes are on the crystal's structure and ground state.", "Without a U, r²SCAN can turn an insulating sulfide or selenide with moments into a metal, as r²SCAN did GaV₄S₈ in our tests, though most such metals had no gap in HSE06 either.", "r²SCAN can give a metal moments that are too large, or that the real one lacks, and can choose the wrong order."], "values": {"filled_shells": {"Cu 3d": {"electrons_per_atom": 9.6, "centre_eV": -2.36, "lower_mark_eV": -4.2, "upper_mark_eV": -0.9}, "Co 3d": {"electrons_per_atom": 7.4, "centre_eV": -2.64, "lower_mark_eV": -4.8, "upper_mark_eV": -0.6}, "Sn 5s": {"electrons_per_atom": 1.2, "centre_eV": -8.97, "lower_mark_eV": -14.6, "upper_mark_eV": -4.4}, "Sn 5p": {"electrons_per_atom": 2.0, "centre_eV": null, "lower_mark_eV": null, "upper_mark_eV": -1.7}, "S 3p": {"electrons_per_atom": 4.8, "centre_eV": -3.76, "lower_mark_eV": -5.6, "upper_mark_eV": -0.6}}, "states_at_the_fermi_level_per_eV_per_atom": 0.7, "mean_states_per_eV_per_atom_in_ranges_from_the_fermi_level": {"−1.5 to 0 eV": 0.99, "−0.3 to 0 eV": 0.86, "0 to 0.3 eV": 0.54, "0 to 1.5 eV": 0.25}, "shares_at_the_fermi_level_percent": {"S 3p": 49, "Cu 3d": 37, "Co 3d": 9, "the rest": 4}, "states_at_the_fermi_level_per_eV_per_atom_of_its_element": {"Cu 3d": 0.69, "Co 3d": 1.02, "Sn 5s": 0.008, "Sn 5p": 0.037, "S 3p": 0.69}}, "structure": {"cell": {"a": 10.523}, "sites": [["Cu", "24f", 0.2425, 0, 0], ["Co", "4c", 0.25, 0.25, 0.25], ["Sn", "4d", 0.75, 0.75, 0.75], ["S", "16e", 0.1277, 0.1277, 0.1277], ["S", "16e", 0.6178, 0.6178, 0.6178]], "relaxed_in": "r²SCAN", "starting_structure": "a calculated one, made by putting other elements into a structure from the Materials Project or the Crystallography Open Database and relaxing it with the learned potential PET-OMat"}, "ground_state": {"method": "r²SCAN", "program": "our DFT code", "energy_above_hull_meV_per_atom": 29, "magnetic_order": "ferromagnetic"}, "notes_on_the_results": {"notes": ["Part of Sn 5p lies far down, among the s bands, which pull its lower mark down to −13.7 eV, and can pull its centre too, which comes out at −6.48 eV, so neither is given as a value.", "Within 1.5 eV of the Fermi level the density of states, per eV and atom and averaged over about 0.1 eV, is highest (1.37) at the lower end of that range. Within 1.5 eV of the Fermi level it is lowest (0.092) at +0.85 eV."]}, "run_times": {"this_property": ["Our DFT code, r²SCAN single point with density of states, 2 runs (16 atoms, 11×11×11 k-mesh for the density of states, spin-polarised): 70 s (6×6×6 k-mesh) and 94 s (9×9×9 k-mesh) on 16 vCPUs (AMD EPYC)."]}}